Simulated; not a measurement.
{"formula": "C10H8N4", "space_group": "P-1", "property": "band gap", "method": {"name": "HSE06, without phonons or spin–orbit coupling, but for the values that name the coupling", "program": "dft", "known_error": ""}, "notes": ["Coordinates of k are in the reciprocal axes of the conventional cell."], "values": {"band_gap_eV": 3.09, "gap_type": "indirect", "valence_top_at": "zone-boundary point k = (0, 0.5, −0.5)", "conduction_bottom_at": "zone-boundary point k = (0.5, −0.5, 0)", "least_direct_gap_eV": 3.15, "least_direct_gap_at": "zone-boundary point k = (−0.5, 0.5, 0.5)", "band_gap_with_spin_orbit_eV": 3.09}, "structure": {"cell": {"a": 3.652, "b": 5.743, "c": 10.215, "alpha": 89.51, "beta": 96.39, "gamma": 97.5}, "sites": [["C", "2i", 0.0164, 0.3602, 0.1998], ["C", "2i", 0.039, 0.6052, 0.6697], ["C", "2i", 0.0789, 0.8646, 0.8534], ["C", "2i", 0.2419, 0.0427, 0.7767], ["C", "2i", 0.2947, 0.9881, 0.649], ["H", "2i", 0.0425, 0.5652, 0.3778], ["H", "2i", 0.1328, 0.5022, 0.1401], ["H", "2i", 0.3289, 0.2168, 0.8176], ["H", "2i", 0.4246, 0.1208, 0.5862], ["N", "2i", -0.0101, 0.1044, 0.015], ["N", "2i", 0.1926, 0.7745, 0.5949]], "relaxed_in": "r²SCAN+rVV10", "starting_structure": "a measured one from the Crystallography Open Database"}, "ground_state": {"method": "r²SCAN+rVV10", "program": "dft", "energy_above_hull_meV_per_atom": 300, "band_gap_eV": 1.89, "magnetic_order": "none"}, "notes_on_the_results": {"notes": ["Spin–orbit coupling doesn't change the gap in r²SCAN on this structure, and so is taken not to change HSE06's.", "The remaining notes are on the crystal's structure and ground state.", "Its volume ends 6% smaller than in the measured structure from which it began. The calculation leaves out thermal and zero-point expansion."]}, "run_times": {"this_property": ["HSE06 single point with band energies (22 atoms, 48 k-points, bands at 5 k-points): 10 s on 16 vCPUs (AMD EPYC).", "r²SCAN single point (22 atoms, 48 k-points): 9 s on 4 vCPUs (Intel Xeon).", "r²SCAN single point (22 atoms, 180 k-points): 4 s on 16 vCPUs (AMD EPYC).", "r²SCAN single point with band energies, 3 runs (22 atoms, 48 k-points): from 4 s (bands at 177 k-points) to 7 s (bands at 15 k-points) on 16 vCPUs, summing to 18 s.", "r²SCAN+SOC single point with band energies (22 atoms, 48 k-points, with a search for the band edges over many further k-points): 14 s on 16 vCPUs (Intel Xeon).", "Together these used 13 vCPU-minutes.", "Of these, the runs added for a study of the band edges with spin–orbit coupling (methods run: r²SCAN, r²SCAN+SOC) used 10 vCPU-minutes.", "A calculation may also rest on runs that weren't added for it."]}}